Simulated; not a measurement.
{"formula": "Hf2Ru3Ga2", "space_group": "C2/m", "property": "orbital make-up of the electronic states", "method": {"name": "r²SCAN, with Löwdin's projections of the states", "program": "our DFT code", "known_error": "In our tests on 61 crystals, our DFT code and VASP agreed within 0.05 eV on a centre and 1 point on a share nine times in ten, but another choice of orbitals often changes a share by 10 to 60% of itself, and typically moves a centre by 0.1 eV, or by 0.3 for an early metal's d and 0.7 for a metal's p."}, "notes": ["Our DFT code projects the states on free atoms' orbitals, made orthogonal by Löwdin's method, and our own script averages over energy, so counts and shares are approximate.", "A shell's centre is the mean energy of the middle 80% of its filled states, over all its element's atoms, and its marks are the means around their 10% and 90% points. Its count includes its share of the bonds, so a formally empty shell has one too.", "Energies are from the Fermi level, and states are counted down to −12 eV, or −17 for Hf 5d, Ga 4s and Ga 4p. A shell may have gaps between its marks, so its centre is a mean and needn't be a level. Weight in a distant band can pull a mark far out, and the centre too.", "Densities of states are of both spins, and are converged to about 5%, except beside narrow peaks and in dips. Those at the Fermi level are averaged over about 0.1 eV, so beside a steep edge they take in its tail.", "The rest of the states lies in shells that aren't named, such as most elements' outer s, or in no orbital, as between the atoms. Most metals' empty p shells aren't projected on, so their neighbours' counts and shares take in part of that weight.", "These states are calculated without spin–orbit coupling, which would split Hf 5d."], "values": {"filled_shells": {"Hf 5d": {"electrons_per_atom": 2.8, "centre_eV": -2.73, "lower_mark_eV": -5.2, "upper_mark_eV": -0.9}, "Ru 4d": {"electrons_per_atom": 7.4, "centre_eV": -2.36, "lower_mark_eV": -4.3, "upper_mark_eV": -0.9}, "Ga 4s": {"electrons_per_atom": 1.0, "centre_eV": -7.28, "lower_mark_eV": -9.4, "upper_mark_eV": -2.5}, "Ga 4p": {"electrons_per_atom": 2.2, "centre_eV": -3.52, "lower_mark_eV": -7.0, "upper_mark_eV": -0.8}}, "states_at_the_fermi_level_per_eV_per_atom": 0.53, "mean_states_per_eV_per_atom_in_ranges_from_the_fermi_level": {"−1.5 to 0 eV": 0.82, "−0.3 to 0 eV": 0.49, "0 to 0.3 eV": 0.51, "0 to 1.5 eV": 0.32}, "shares_at_the_fermi_level_percent": {"Ru 4d": 55, "Ga 4p": 17, "Hf 5d": 15, "Ga 4s": 3, "the rest": 10}, "states_at_the_fermi_level_per_eV_per_atom_of_its_element": {"Hf 5d": 0.28, "Ru 4d": 0.68, "Ga 4s": 0.05, "Ga 4p": 0.31}}, "structure": {"cell": {"a": 7.83, "b": 4.491, "c": 7.413, "beta": 120.28}, "sites": [["Hf", "4i", 0.2547, 0, 0.8389], ["Ru", "2a", 0, 0, 0], ["Ru", "4i", 0.4678, 0, 0.278], ["Ga", "4i", 0.1912, 0, 0.3916]], "relaxed_in": "r²SCAN", "starting_structure": "a calculated one from the Alexandria database"}, "ground_state": {"method": "r²SCAN", "program": "our DFT code", "energy_above_hull_meV_per_atom": 89, "magnetic_order": "none"}, "notes_on_the_results": {"notes": ["Within 1.5 eV of the Fermi level the density of states, per eV and atom and averaged over about 0.1 eV, is highest (1.62) at the lower end of that range. Within 1.5 eV of the Fermi level it is lowest (0.068) at +0.95 eV."]}, "run_times": {"this_property": ["Our DFT code, r²SCAN single point with density of states (7 atoms, 10×10×10 k-mesh, 18×18×18 k-mesh for the density of states): 48 s on 16 vCPUs (AMD EPYC)."]}}